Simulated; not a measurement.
{"formula": "NaPb2Cl5", "space_group": "Cmcm", "property": "Bader charges", "method": {"name": "r²SCAN+rVV10, with Bader's analysis of the density", "program": "our DFT code", "known_error": "In our tests on over 100 crystals, our DFT code's and VASP's mean charges of an element differed by 0.01 e in the median, and by about 0.3 e at most, in perchlorates, where our DFT code's match a calculation with all the electrons."}, "notes": ["Sites are numbered by element in the order of the structure's list, and are given only where an element's atoms differ by 0.05 e or more.", "A Bader charge is not an oxidation state: in a salt it's usually smaller, and in an alloy it also counts how the atoms share the space.", "Our own script averages the atoms' charges, and gives any maximum of the density on a bond between two like atoms of a non-metal or metalloid to those atoms.", "The values leave out spin–orbit coupling.", "The remaining notes are on the crystal's structure and ground state.", "Without spin–orbit coupling, the gap in r²SCAN+rVV10 of a halide of Tl or Pb is typically about 10% too narrow.", "With spin–orbit coupling a gap in r²SCAN+rVV10 is usually too narrow, so it needn't be nearer the real one than the gap without."], "structure": {"cell": {"a": 5.699, "b": 13.339, "c": 13.936}, "sites": [["Na", "4c", 0, 0.2107, 0.25], ["Pb", "8f", 0, 0.1439, 0.5642], ["Cl", "4c", 0, 0.7546, 0.25], ["Cl", "8f", 0, 0.0544, 0.1206], ["Cl", "8f", 0, 0.3235, 0.0738]], "relaxed_in": "r²SCAN+rVV10", "starting_structure": "a calculated one from the Alexandria database"}, "values": {"mean_charges_e": {"Na": 0.89, "Pb": 1.34, "Cl": -0.71}, "charges_of_unlike_sites_e": {"Cl1": -0.75, "Cl2": -0.69, "Cl3": -0.72}, "mean_basin_volumes_Å3": {"Na": 9.8, "Pb": 24.7, "Cl": 35.1}}, "ground_state": {"method": "r²SCAN+rVV10", "program": "our DFT code", "energy_above_hull_meV_per_atom": 97, "magnetic_order": "none"}, "notes_on_the_results": {"notes": ["The basins leave out 11% of the cell, where the density is under 0.001 electrons per bohr³.", "The remaining notes are on the crystal's structure and ground state.", "Another structure of this formula, one built by analogy in space group I4/mcm, lies 24 meV per atom below the crystal."]}, "run_times": {"this_property": ["Our DFT code, r²SCAN+rVV10 single point with Bader charges (16 atoms, 80 k-points): 12 s on 16 vCPUs (Intel Xeon)."]}}